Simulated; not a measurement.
{"formula": "VWPd6", "space_group": "P-6m2", "property": "electric field gradients and quadrupole couplings", "method": {"name": "r²SCAN", "program": "our DFT code", "known_error": "In our tests on 74 crystals, none a known magnet or with a U, 83 quadrupole couplings lay typically 10% from the measured ones, but small ones can be far off, and in four salts with nearly degenerate d orbitals Fe's Mössbauer splittings were mostly 1.6 to 3 times too large."}, "notes": ["The gradients are for atoms at rest. Vzz is the tensor's principal value of largest size. A coupling is the size of eQVzz/h, for the isotope's tabulated quadrupole moment Q (Stone, IAEA, INDC(NDS)-0833, 2021). A site's number counts its element's sites in the structure's order.", "Spin–orbit coupling is left out, which can move the gradients at and beside W. In our tests it moved some heavy elements' by next to nothing, and Bi's in Bi₂Se₃ by over half.", "We haven't compared a gradient at W with measurement, so the known error doesn't cover it.", "The gradients are those of the magnetic state, whose order, uneven filling of the orbitals or slight distortion can give a site a gradient or an asymmetry that the structure's symmetry forbids. Where it makes a site's atoms differ, the largest is given. An NQR line leaves out the hyperfine field of that order, which would split it.", "The remaining notes are on the crystal's structure and ground state.", "r²SCAN can give a metal moments that are too large, or that the real one lacks, and can choose the wrong order."], "caution": "Some of these results are doubtful; see the notes after them.", "structure": {"cell": {"a": 5.473, "c": 4.539}, "sites": [["V", "1a", 0, 0, 0], ["W", "1d", "1/3", "2/3", 0.5], ["Pd", "3j", 0.4968, 0.5032, 0], ["Pd", "3k", 0.8356, 0.1644, 0.5]], "relaxed_in": "r²SCAN", "starting_structure": "a calculated one from the Open Quantum Materials Database"}, "values": {"sites": {"V": {"Vzz_1e21_V_per_m2": 1.24, "asymmetry": 0.0, "Vzz_axis": "along c", "isotope": "51V", "quadrupole_coupling_size_MHz": 1.55, "highest_NQR_line_MHz": 0.333}, "W": {"Vzz_1e21_V_per_m2": -17.3, "asymmetry": 0.0}, "Pd1": {"Vzz_1e21_V_per_m2": 3.75, "asymmetry": 0.84, "isotope": "105Pd", "quadrupole_coupling_size_MHz": 59.8, "highest_NQR_line_MHz": 16.2}, "Pd2": {"Vzz_1e21_V_per_m2": 5.4, "asymmetry": 0.24, "isotope": "105Pd", "quadrupole_coupling_size_MHz": 86.2, "highest_NQR_line_MHz": 25.6}}}, "ground_state": {"method": "r²SCAN", "program": "our DFT code", "energy_above_hull_meV_per_atom": 49, "magnetic_order": "ferromagnetic", "kind_of_order_is_decided_in_this_method": false}, "notes_on_the_results": {"notes": ["By Löwdin's projections, V's d orbitals hold 3.69 electrons, and dxy + dx²−y² − (dxz + dyz)/2 − dz² is +0.18, with z along the axis of Vzz. These counts move charge from anions to cations, so they compare only between sites with like neighbours, and to about 0.03 electron. A positive imbalance makes Vzz more positive, but uneven p orbitals, which aren't counted, often outweigh it.", "The gradient at Pd1 and Pd2 is what is left of large parts that cancel. In our repeats of gradients over 0.3 × 10²¹ V/m² that passed our other checks, our DFT code's and VASP's sizes differed by over a quarter at 3 of 36 sites of Pd and 12 of 55 of Pt.", "At W, Pd1 and Pd2, a coarser mesh of k-points may change the gradient by up to a quarter, or by 0.04 × 10²¹ V/m² where it is small.", "Where the asymmetry is near 1, Vzz's sign and axis say little.", "The remaining notes are on the crystal's structure and ground state.", "The magnetic order is undecided, since the lowest states are too close to rank with confidence."]}, "run_times": {"this_property": ["Our DFT code, r²SCAN single point with electric field gradients, 2 runs (8 atoms, spin-polarised): 61 s (2,016 k-points) and 1.9 min (4,050 k-points) on 16 vCPUs.", "Our DFT code, r²SCAN single point (8 atoms, 12×12×12 k-mesh, spin-polarised): 79 s on 16 vCPUs (AMD EPYC).", "Together these used 67 vCPU-minutes."]}}